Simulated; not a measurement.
{"formula": "C17H15BrO4", "space_group": "P-1", "property": "effective masses", "method": {"name": "r²SCAN+rVV10 without spin–orbit coupling or phonons, as the bare bands' conductivity masses, averaged over each edge's carriers at 300 K", "program": "The DFT code and BoltzTraP2 26.3.1"}, "notes": ["A carrier's mass is the harmonic mean over directions.", "The distance to the next band is the least at one k-point, among the states within 0.1 eV of the edge.", "A density-of-states mass gives the effective density of states at 300 K, and can lie under the conductivity mass where a band isn't parabolic.", "Values are capped at 50 mₑ. A heavier mass is only rough, and the interpolation's noise can make it far too light.", "Coordinates of k are in the reciprocal axes of the conventional cell.", "The remaining notes are on the crystal's structure and ground state.", "In a crystal of molecules, the gap in r²SCAN+rVV10 was typically 35 to 45% narrower than by G₀W₀ in our tests."], "caution": "Some of these results are doubtful; see the notes after them.", "values": {"electron_mass_mₑ": 14, "electron_masses_by_direction_mₑ": {"at 3° from b": 6.5, "at 3° from the normal to the bc plane": 17, "at 2° from the normal to the ab plane": "over 50"}, "electron_density_of_states_mass_mₑ": 10, "effective_density_of_conduction_states_at_300_K_per_cm3": 8.2e+20, "conduction_bottom_at": "Γ", "distance_to_the_next_conduction_band_eV": 0.03, "hole_mass_mₑ": 8.4, "hole_masses_by_direction_mₑ": {"at 12° from [110]": 3.3, "at 12° from [1−1−1]": 30, "at 7° from [101]": "over 50"}, "hole_density_of_states_mass_mₑ": 7.3, "effective_density_of_valence_states_at_300_K_per_cm3": 5e+20, "valence_top_at": "zone-boundary point k = (0.5, 0, −0.5)", "distance_to_the_next_valence_band_eV": 0.04}, "structure": {"cell": {"a": 7.874, "b": 9.901, "c": 10.303, "alpha": 112.35, "beta": 90.42, "gamma": 93.51}, "sites": [["C", "2i", 0.0539, 0.4012, 0.1628], ["C", "2i", 0.0655, 0.2503, 0.1105], ["C", "2i", 0.0907, 0.8516, 0.3721], ["C", "2i", 0.1439, 0.6507, 0.1682], ["C", "2i", 0.1584, 0.488, 0.1124], ["C", "2i", 0.18, 0.185, 0.0063], ["C", "2i", 0.2174, 0.3811, 0.4819], ["C", "2i", 0.225, 0.5309, 0.516], ["C", "2i", 0.2536, 0.9293, 0.3502], ["C", "2i", 0.2713, 0.4223, 0.007], ["C", "2i", 0.2818, 0.2712, 0.9538], ["C", "2i", 0.2867, 0.8737, 0.1943], ["C", "2i", 0.3045, 0.1643, 0.5293], ["C", "2i", 0.3079, 0.3232, 0.5633], ["C", "2i", 0.3249, 0.6211, 0.6317], ["C", "2i", 0.408, 0.4163, 0.679], ["C", "2i", 0.4177, 0.5664, 0.7138], ["H", "2i", -0.0154, 0.184, 0.1514], ["H", "2i", -0.0185, 0.8784, 0.3212], ["H", "2i", 0.0358, 0.5479, 0.7568], ["H", "2i", 0.0386, 0.6806, 0.1157], ["H", "2i", 0.0679, 0.8797, 0.4832], ["H", "2i", 0.1415, 0.3089, 0.3913], ["H", "2i", 0.1575, 0.5769, 0.4524], ["H", "2i", 0.1892, 0.0673, 0.9653], ["H", "2i", 0.1835, 0.9005, 0.1375], ["H", "2i", 0.3502, 0.4898, 0.9668], ["H", "2i", 0.3594, 0.9071, 0.406], ["H", "2i", 0.3679, 0.2215, 0.8701], ["H", "2i", 0.4077, 0.9204, 0.174], ["H", "2i", 0.4814, 0.3698, 0.7393], ["H", "2i", 0.4972, 0.6389, 0.8021], ["O", "2i", 0.1105, 0.6983, 0.3128], ["O", "2i", 0.2392, 0.0847, 0.3989], ["O", "2i", 0.2968, 0.7192, 0.1449], ["O", "2i", 0.3558, 0.11, 0.6085], ["Br", "2i", 0.3346, 0.8259, 0.6744]], "relaxed_in": "r²SCAN+rVV10", "starting_structure": "a measured one from the Crystallography Open Database"}, "ground_state": {"method": "r²SCAN+rVV10", "program": "dft", "energy_above_hull_meV_per_atom": 231, "magnetic_order": "none"}, "notes_on_the_results": {"notes": ["Electrons, whose edge lies at Γ: 6.49 mₑ at 3° from b, 17.4 at 3° from the normal to the bc plane and 180 at 2° from the normal to the ab plane, with a harmonic mean of 13.8. Their density-of-states mass, with all bands and valleys, is 10.3 mₑ. At the edge's own wavevector, the next band lies 0.09 eV higher. Among the states within 0.1 eV of the edge, that vertical distance falls to about 0.03 eV.", "Holes, whose edge lies at the zone-boundary point k = (0.5, 0, −0.5): 3.29 mₑ at 12° from [110], 29.6 at 12° from [1−1−1] and 56 at 7° from [101], with a harmonic mean of 8.44. Their density-of-states mass, with all bands and valleys, is 7.34 mₑ. At the edge's own wavevector, the next band lies 0.10 eV lower. Among the states within 0.1 eV of the edge, that vertical distance falls to about 0.04 eV.", "HSE06 puts the conduction bottom at zone-boundary point k = (0, 0, 0.5), so the electrons' masses may differ from these.", "HSE06 puts the valence top at zone-boundary point k = (0, 0, 0.5), so the holes' masses may differ from these.", "The remaining notes are on the crystal's structure and ground state.", "Its volume ends 7% smaller than in the measured structure from which it began. The calculation leaves out thermal and zero-point expansion."], "on_the_method": {"known_error": "We have no test on crystals of molecules or on bands as narrow as its electrons' and holes', whose masses depend strongly on the functional, and whose real carriers often hop as small polarons."}}, "run_times": {"this_property": ["r²SCAN+rVV10 single point with band energies, 6 runs (74 atoms, 18 k-points): from 9 s (bands at 1 k-point) to 64 s (bands at 320 k-points) on 16 vCPUs (AMD EPYC), summing to 3.5 min.", "BoltzTraP2, band interpolation and Boltzmann transport (74 atoms, 10 bands, 285 irreducible k-points): 4 s on 4 vCPUs (Intel Xeon).", "Together these used 56 vCPU-minutes."]}}